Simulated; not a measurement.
{"formula": "ScMn4Ge6", "space_group": "I-42m", "property": "magnetic ground state among collinear orders", "method": {"name": "r²SCAN", "program": "dft", "known_error": "On metals of V to Ni other than oxides and halides in our tests, it told rightly whether a magnet has a net moment or is an antiferromagnet in 82 of 96, made strong magnets' net moments 14% too large on average, and gave moments to 13 of 22 that have no magnetic order. Its competing phases and elements may have used any of our builds. Put on one zero, their energies agreed within 0.13 meV per atom in nine of ten, but about one magnetic run in fifty ended in another state."}, "notes": ["The moments are spins alone, and a site's is that within a sphere whose radius is about 0.4 of its atom's shortest bond.", "A label such as Ge2 counts that element's sites, in the structure's order.", "Plain r²SCAN's moments in the antiferromagnetic metals that we tested were about right where the measured ones are large, but 1 to 2 μB too high where those are about 2 μB or less. Plain r²SCAN also gives moments, small or large, to many metals that have no magnetic order."], "caution": "Some of these results are doubtful; see the notes after them.", "values": {"magnetic_order": "antiferromagnetic", "kind_of_order_is_decided_in_this_method": true, "net_moment_μB_per_formula_unit": 0.0, "site_moments_μB": {"Sc": [0.04, -0.04], "Mn": [2.32, -2.32, 2.28, -2.28], "Ge2": [0.08, -0.08, 0.02, -0.02]}, "list_of_orders": [{"order": "the ground state's order (spins opposed in none of the Mn–Mn pairs at 2.49 Å, all at 4.46 Å, half at 4.54 Å and half at 4.67 Å)", "energy_meV_per_magnetic_atom": -88}, {"order": "spins opposed in half of the Mn–Mn pairs at 2.49 Å, half at 4.46 Å, half at 4.54 Å and none at 4.67 Å", "energy_meV_per_magnetic_atom": -10.1}, {"order": "spins opposed in none of the Mn–Mn pairs at 2.49 Å, none at 4.46 Å, all at 4.54 Å and all at 4.67 Å", "energy_meV_per_magnetic_atom": -5.9}, {"order": "parallel spins", "energy_meV_per_magnetic_atom": 0}, {"order": "spins opposed in all of the Mn–Mn pairs at 2.49 Å, all at 4.46 Å, all at 4.54 Å and none at 4.67 Å", "energy_meV_per_magnetic_atom": 41}]}, "structure": {"cell": {"a": 6.341, "c": 8.835}, "sites": [["Sc", "2a", 0, 0, 0], ["Mn", "8i", 0.1648, 0.1648, 0.4235], ["Ge", "4c", 0, 0.5, 0], ["Ge", "8i", 0.1873, 0.1873, 0.7059]], "relaxed_in": "r²SCAN", "starting_structure": "a calculated one from the Alexandria database"}, "ground_state": {"method": "r²SCAN", "program": "dft", "energy_above_hull_meV_per_atom": 219}, "notes_on_the_results": {"notes": ["By their coarse meshes of k-points, the list's energies can be several meV off.", "Spins are parallel out to 2.96 Å, and opposed in all of the Mn–Mn pairs at 4.46 Å and in half at 4.54 Å. The spins form (110) layers 1.5 Å apart, three up and three down.", "This is the lowest state found from 25 collinear starts. The list's distances and energies, per Mn, are from rougher runs with fewer k-points, on one structure close to the final one. With the two compared states relaxed and with the full k-points, this state lies 58 meV per Mn below parallel spins. The list leaves out further states, from +6.9 up.", "In its magnetic order, a distortion shifts atoms by up to 0.04 Å, which is averaged out in the structure that is given."]}}